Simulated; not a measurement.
{"formula": "SmB3O6", "space_group": "C2/c", "property": "relaxed structure and formation energy", "method": {"name": "r²SCAN", "program": "our DFT code", "known_error": "On compounds of trivalent lanthanides with 4f in the core in our tests, it missed measured volumes by 1.5% and five formation enthalpies by 0.1 eV per atom on average. Its competing phases and elements may have used any of our builds. Put on one zero, their energies agreed within 0.13 meV per atom in nine of ten, but about one magnetic run in fifty ended in another state."}, "notes": ["A learned potential took the relaxation's first steps, and DFT finished it. No distortion of lower symmetry was looked for, except any that an order of spins or orbitals brings, so the crystal may be unstable against one.", "The hull is built from a list of measured and predicted phases of these elements, in the same method. Most of those were relaxed by a learned potential and then loosely by DFT, which in a few left the potential's cell as it was.", "A label such as B1 counts that element's sites, in the structure's order.", "The formation energy is relative to rhombohedral Sm, α-rhombohedral B and O₂ molecules.", "A real form can lie above another if it is made at high pressure or temperature. DFT can also misrank two forms, as r²SCAN puts rutile above anatase, and hcp Co above bcc.", "Sm is calculated as trivalent, with its 4f electrons held in the core, so their moment and levels are left out. Its PAW file is pslibrary's, regenerated with an added f projector that was set by agreement with VASP.", "Holding 4f in the core leaves false steps in formation energy from one lanthanide to the next. In our tests against measurement, and relative to La₂O₃, the sesquioxides in plain r²SCAN are bound too weakly by 0.4 eV for each Pr, 0.25 for Nd and 0.1 for Sm, and too strongly by up to 0.1 for Tb to Er and 0.2 for Tm. Gd's and Lu's, with 4f in the valence, are 0.15 and 0.2 too weak on that scale. The steps are smaller in alloys. The energy above the hull mostly cancels these steps. A frozen 4f shell overstates the lanthanides' contraction. In our r²SCAN tests against measured cells, insulators' volumes were typically 2% too large with Pr or Nd and 1 to 2% too small with Dy to Tm, against 0.5% too large with Y, La or Lu. Sm's empty 4f level may really lie below the conduction band, and narrow the gap.", "The gap in r²SCAN is usually too narrow, unless a real 4f level lies inside it."], "values": {"formation_energy_eV_per_atom": -2.97, "energy_above_hull_meV_per_atom": 17, "band_gap_eV": 6.28, "gap_is_direct": false, "least_direct_gap_eV": 6.38, "density_g_per_cm3": 4.68, "volume_Å3_per_atom": 9.89, "magnetic_order_without_4f_moments": "none", "dimensions_of_bonding": 3, "is_polar": false, "nearest_neighbours_Å": {"B–O": 1.33, "Sm–O": 2.35}, "neighbours": {"Sm": "10 O at 2.35 to 2.76 Å", "B1": "4 O (2 at 1.45 and 2 at 1.48 Å)", "B2": "3 O (1 at 1.33, 1 at 1.38 and 1 at 1.41 Å)", "O1": "2 B at 1.41 and 1.48 Å (123° apart) and 2 Sm at 2.53 and 2.76 Å", "O2": "2 B at 1.38 and 1.45 Å (133° apart) and 1 Sm at 2.50 Å", "O3": "1 B at 1.33 Å and 2 Sm at 2.35 and 2.51 Å"}, "shortest_distances_of_other_pairs_Å": {"Sm–B": 3.08}, "lowest_mixture_of_other_formulas": [{"formula": "Sm2B4O9", "space_group": "P-1", "share_of_atoms": 0.75, "formation_energy_eV_per_atom": -3.099, "structure_is_from": "the Materials Project"}, {"formula": "B2O3", "space_group": "P3_121", "share_of_atoms": 0.25, "formation_energy_eV_per_atom": -2.544, "structure_is_from": "the Materials Project"}], "energy_above_that_mixture_meV_per_atom": -10}, "measured": ["Measured at an unlisted temperature: a = 9.823 Å, b = 8.060 Å, c = 6.330 Å and β = 127.06° (Kristallografiya 20, 265, 1975; COD 1510947). The relaxed volume is 1.0% smaller. In the measured cell, the relaxed fractional coordinates put every atom within 0.13 Å of its measured place.", "Measured: volume 10.00 Å³/atom (diffraction)."], "structure": {"cell": {"a": 9.711, "b": 8.047, "c": 6.284, "beta": 126.3}, "sites": [["Sm", "4e", 0, 0.1995, 0.25], ["B", "4e", 0, 0.7796, 0.25], ["B", "8f", 0.2251, 0.4347, 0.0864], ["O", "8f", 0.1051, 0.1104, 0.7092], ["O", "8f", 0.1018, 0.3127, 0.9945], ["O", "8f", 0.2003, 0.4092, 0.503]], "relaxed_in": "r²SCAN", "before_relaxation": {"source": "a measured one from the Crystallography Open Database", "space_group": "C2/c", "cell": {"a": 9.823, "b": 8.06, "c": 6.33, "beta": 127.06}, "sites": [["Sm", "4e", 0, 0.2005, 0.25], ["B", "4e", 0, 0.787, 0.25], ["B", "8f", 0.23, 0.426, 0.082], ["O", "8f", 0.101, 0.103, 0.708], ["O", "8f", 0.105, 0.316, 0.999], ["O", "8f", 0.19, 0.416, 0.481]]}}, "notes_on_the_results": {"notes": ["Through its 10 O, Sm shares edges with 4 Sm and 5 B, and corners with 6 B. Through its 4 O, B1 shares edges with 3 Sm, and corners with 4 B (B–O–B 123 to 133°). Through its 3 O, B2 shares an edge with 1 Sm, and corners with 3 Sm and 2 B (B–O–B 123 to 133°).", "The crystal lies 17 meV per atom above another structure of this formula, one from the Materials Project in space group Pnma. That structure has a formation energy of −2.986 eV per atom and 9.3 Å³ per atom, and is listed with 160 atoms in its primitive cell. On its own mesh of k-points, that structure's gap is 5.9 eV in r²SCAN.", "The relaxed crystal is itself among the listed phases, one from the Materials Project, and the Materials Project or the COD lists a sample in its space group.", "No moments survive from a start with parallel spins.", "The band gap is indirect, from a point near k = (0, 0.76, 0) to the zone-boundary point k = (0.5, 0.5, 0). The least direct gap lies at a point near k = (0, 0.48, 0). Here k is in the reciprocal axes of the conventional cell."]}, "run_times": {"relaxation_and_ground_state": ["The learned potential PET-OMat, first guess at the structure, which DFT may not use (20 atoms): 19 s on 4 vCPUs (Intel Xeon).", "Our DFT code, r²SCAN single point (20 atoms, 45 k-points, spin-polarised): 4 s on 16 vCPUs (AMD EPYC).", "Our DFT code, r²SCAN single point (20 atoms, 6×6×6 k-mesh): 29 s on 4 vCPUs (Intel Xeon Platinum 8259CL).", "Our DFT code, r²SCAN relaxation (20 atoms, 45 k-points, 6 steps): 9 s on 4 vCPUs (AMD EPYC).", "Our DFT code, r²SCAN single point with band energies, 2 runs (20 atoms, 45 k-points): 8 s (bands at 18 k-points) and 11 s (bands at 117 k-points) on 4 vCPUs.", "Our DFT code, r²SCAN single point with band energies (20 atoms, 45 k-points, bands at 40 k-points): 3 s on one H100 GPU.", "Together these used 6.1 vCPU-minutes and 3 s of an H100."]}}